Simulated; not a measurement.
{"formula": "SrHg2In2", "space_group": "I4/mmm", "property": "phonon-limited electrical resistivity", "method": {"name": "Harmonic phonons and their coupling to the electrons by linear response in PBEsol, with spin–orbit coupling, and then the Boltzmann equation, whose result our own script scales to the converged plasma energy", "program": "dft", "known_error": "In our tests on 16 heavy metals it gave 0.6 to 1.3 times the measured resistivities, and typically 0.85 times."}, "notes": ["The mesh of phonons stands for a supercell 12 Å wide. The electrons' smearing of 0.4 eV, with which the phonons were calculated, can hide a weak charge-density wave. For the sums over the Fermi surface, the phonons and their coupling were interpolated onto a much denser mesh.", "The resistivity that is given without an axis is the inverse of the conductivity's mean over directions, the mean free path is a mean too, and the plasma energy a root mean square.", "In our tests on 19 superconductors, which were without spin–orbit coupling, λ in PBEsol missed the value inferred from experiment by a factor of 1.4 on average.", "It's in PBEsol since we don't run r²SCAN's linear response with spin–orbit coupling."], "caution": "Some of these results are doubtful; see the notes after them.", "values": {"resistivity_300K_microohm_cm": 20, "resistivity_by_axis_300K_microohm_cm": {"a": 16, "c": 39}, "resistivity_rise_300K_percent_per_K": 0.34, "resistivity_77K_microohm_cm": 4.6, "resistivity_of_8nm_wire_along_best_of_three_axes_300K_microohm_cm": 32, "current_weighted_mean_free_path_300K_nm": 8.0, "drude_lifetime_300K_fs": 8.7, "electronic_thermal_conductivity_by_wiedemann_franz_300K_W_per_m_K": 36, "plasma_energy_eV": 5.3, "plasma_energy_by_axis_eV": {"a": 5.8, "c": 3.9}, "root_mean_square_fermi_speed_1e6_m_per_s": 0.87, "states_of_both_spins_at_fermi_level_per_eV_per_atom": 0.37, "electron_phonon_coupling_lambda": 0.49, "transport_electron_phonon_coupling": 0.47, "phonon_energy_below_which_half_of_the_transport_coupling_lies_meV": 5.7, "phonon_energy_below_which_half_of_the_resistivity_at_77K_lies_meV": 5.0}, "structure": {"cell": {"a": 4.632, "c": 12.716}, "sites": [["Sr", "2a", 0, 0, 0], ["Hg", "4e", 0, 0, 0.3908], ["In", "4d", 0, 0.5, 0.25]], "relaxed_in": "r²SCAN", "starting_structure": "a calculated one from the Materials Project"}, "ground_state": {"method": "r²SCAN", "program": "dft", "energy_above_hull_meV_per_atom": 0, "magnetic_order": "none"}, "notes_on_the_results": {"notes": ["The values aren't for the structure given, but for the one to which it relaxes again in PBEsol without spin–orbit coupling, where its volume is 3.0% smaller and its cell's proportions change by 3%.", "In μΩ cm, the resistivity is 1207 times the transport coupling, λ_tr, over the square of the plasma energy in eV, times 0.99 for how fully 300 K excites the phonons, and times 1.00 for the rest: the current favours the states that scatter least, and the bands change within kT of the Fermi level. The rise with temperature and the value at 77 K are by Ziman's formula, which at 77 K lay 10 to 80% above the full Boltzmann equation in our tests.", "The wire is a square one along a, the best of three directions at right angles, whose walls scatter every electron diffusely. Wires in other directions may differ: in our two tests on cubic metals, they gave up to 7% more in NiAl, and about twice as much in ReO₃.", "The mean free path isn't scaled to the converged plasma energy, and its convergence with the mesh for the Fermi surface wasn't checked. With an eighth of the points on the mesh for the Fermi surface, the resistivity comes out within 1%, and the wire's differs by under 1%. The full mesh's density of states is within 3% of the converged one. The phonons' own mesh wasn't refined. The phonons were calculated directly at none of the wavevectors that would double the primitive cell, so an instability there could be missed."]}, "run_times": {"this_property": ["PBEsol single point, 2 runs (5 atoms): 5 s (75 k-points) and 7 s (800 k-points) on 4 vCPUs (AMD EPYC).", "PBEsol relaxation (5 atoms, 256 k-points, 6 steps): 13 s on 4 vCPUs (AMD EPYC).", "PBEsol+SOC DFPT electron–phonon coupling with its ground state, Boltzmann resistivity and Eliashberg equations (5 atoms, 243 k-points, 9-point q-mesh, 9,000-point fine k- and q-mesh): 57 min on 60 vCPUs (Intel Xeon).", "Together these used 57 vCPU-hours."]}}